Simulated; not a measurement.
{"formula": "Li2IrO4", "space_group": "C2/m", "property": "orbital make-up of the electronic states", "method": {"name": "r²SCAN, with Löwdin's projections of the states", "program": "our DFT code", "known_error": "In our tests on 61 crystals, our DFT code and VASP agreed within 0.05 eV on a centre and 1 point on a share nine times in ten, but another choice of orbitals often changes a share by 10 to 60% of itself, and typically moves a centre by 0.1 eV, or by 0.3 for an early metal's d and 0.7 for a metal's p."}, "notes": ["Our DFT code projects the states on free atoms' orbitals, made orthogonal by Löwdin's method, and our own script averages over energy, so counts and shares are approximate.", "A shell's centre is the mean energy of the middle 80% of its filled states, over all its element's atoms, and its marks are the means around their 10% and 90% points. Its count includes its share of the bonds, so a formally empty shell has one too.", "What a shell has below the lowest energy that is counted, as in the 2s bands of N, O and F, is left out, so its count can be short.", "Energies are from the Fermi level, and states are counted down to −12 eV. A shell may have gaps between its marks, so its centre is a mean and needn't be a level. Weight in a distant band can pull a mark far out, and the centre too.", "Densities of states are of both spins, and are converged to about 5%, except beside narrow peaks and in dips. Those at the Fermi level are averaged over about 0.1 eV, so beside a steep edge they take in its tail.", "The rest of the states lies in shells that aren't named, such as most elements' outer s, or in no orbital, as between the atoms. Most metals' empty p shells aren't projected on, so their neighbours' counts and shares take in part of that weight.", "These states are calculated without spin–orbit coupling, which would split Ir 5d.", "The remaining notes are on the crystal's structure and ground state.", "The ground state's two gaps alone don't show whether spin–orbit coupling has inverted the bands.", "Without a U, r²SCAN can turn an insulating oxide or halide with moments into a metal.", "The magnetic orders were compared without spin–orbit coupling, which is strong on Ir, and can change which is lowest.", "r²SCAN can give a metal moments that are too large, or that the real one lacks, and can choose the wrong order."], "caution": "The crystal's structure or ground state is in some doubt; see the notes after the results.", "values": {"filled_shells": {"Ir 5d": {"electrons_per_atom": 6.1, "centre_eV": -4.79, "lower_mark_eV": -7.2, "upper_mark_eV": -0.5}, "O 2p": {"electrons_per_atom": 4.9, "centre_eV": -3.41, "lower_mark_eV": -6.6, "upper_mark_eV": -1.2}}, "states_at_the_fermi_level_per_eV_per_atom": 0.21, "mean_states_per_eV_per_atom_in_ranges_from_the_fermi_level": {"−1.5 to 0 eV": 0.39, "−0.3 to 0 eV": 0.48, "0 to 0.3 eV": 0.25, "0 to 1.5 eV": 0.29}, "shares_at_the_fermi_level_percent": {"O 2p": 55, "Ir 5d": 42, "the rest": 3}, "states_at_the_fermi_level_per_eV_per_atom_of_its_element": {"Ir 5d": 0.61, "O 2p": 0.2}}, "structure": {"cell": {"a": 10.768, "b": 3.097, "c": 4.873, "beta": 107.99}, "sites": [["Li", "4i", 0.3335, 0, 0.4198], ["Ir", "2a", 0, 0, 0], ["O", "4i", 0.1418, 0, 0.3289], ["O", "4i", 0.4271, 0, 0.1498]], "relaxed_in": "r²SCAN", "starting_structure": "a calculated one from the Open Quantum Materials Database"}, "ground_state": {"method": "r²SCAN", "program": "our DFT code", "energy_above_hull_meV_per_atom": 57, "magnetic_order": "antiferromagnetic", "kind_of_order_is_decided_in_this_method": false}, "notes_on_the_results": {"notes": ["Within 1.5 eV of the Fermi level the density of states, per eV and atom and averaged over about 0.1 eV, is highest (0.79) at −1.40 eV. It stays above half of that from −2.88 to −1.18 eV, which reaches beyond those 1.5 eV. Within 1.5 eV of the Fermi level it is lowest (0.000) at the upper end of that range.", "The remaining notes are on the crystal's structure and ground state.", "The magnetic order is undecided, since the lowest states are too close to rank with confidence."]}, "run_times": {"this_property": ["Our DFT code, r²SCAN single point with density of states (14 atoms, 352 k-points, 2,058-point k-mesh for the density of states, spin-polarised): 76 s on 16 vCPUs (Intel Xeon)."]}}